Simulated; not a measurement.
{"formula": "Ca3V2Cu2P4", "space_group": "P-3m1", "property": "magnetocrystalline anisotropy and orbital moments", "method": {"name": "r²SCAN with spin–orbit coupling, in the projected form, by second variation, summed by tetrahedra", "program": "dft", "known_error": "On 20 ferromagnetic metals in our tests, given their measured structures and orders, it had the measured easy direction for 16 and the anisotropy constant within a factor of two for 10, but another order can reverse its sign. r²SCAN has no unique form for spins that can tilt. On 60 random magnets with small cells, in the DFT code but with smearing, older PAW data and coarser k-meshes, the spin–orbit part in its multicollinear form, which we trust less, differed from the projected form's by a median of 21%, and had the other sign for 6. In the projected form, second variation came within 10% of self-consistent runs for 56 of the 58 of those that had both."}, "notes": ["In the calculated order, spins are opposed in all of the V–V pairs at 2.77 Å and in none at 3.94 Å. The real crystal's pattern can be another.", "The anisotropy is for 0 K, and includes the dipolar energy. We haven't tested the orbital moments against measurements.", "An element's sites are numbered as they come in the structure."], "caution": "The crystal's structure or ground state is in some doubt; see the notes after the results.", "values": {"anisotropy_constant_MJ_per_m3": -0.04, "anisotropy_energy_meV_per_magnetic_atom": -0.025, "easy_plane_at_right_angles_to": "c", "direction_is_clear_of_the_k_point_error": true, "orbital_moments_μB": {"spins along c": {"V": -0.013}, "spins along a": {"V": -0.02}}}, "structure": {"cell": {"a": 3.944, "c": 15.04}, "sites": [["Ca", "1a", 0, 0, 0], ["Ca", "2c", 0, 0, 0.2679], ["V", "2d", "1/3", "2/3", 0.4477], ["Cu", "2d", "1/3", "2/3", 0.8653], ["P", "2d", "1/3", "2/3", 0.1328], ["P", "2d", "1/3", "2/3", 0.6096]], "relaxed_in": "r²SCAN", "starting_structure": "a calculated one from the Open Quantum Materials Database"}, "ground_state": {"method": "r²SCAN", "program": "dft", "energy_above_hull_meV_per_atom": 54, "magnetic_order": "antiferromagnetic"}, "notes_on_the_results": {"notes": ["Spin–orbit coupling is added to the collinear state by second variation. In r²SCAN the spin moments within atomic spheres are V ±1.52, P2 ±0.05 μB.", "The spins lie in the plane at right angles to c. Along c they cost 0.0251 meV per magnetic atom more, so K = −0.0397 MJ/m³, to within about 0.0011 from the k-points and how they are summed.", "In meV per magnetic atom, the energy along a less that along c is made of −0.0161 from spin–orbit coupling in second variation with smearing, +0.0000 from removing the smearing and −0.0089 from the dipolar fields between the atoms (without a sample's shape). Half the change in each element's spin–orbit energy is Ca −0.0001, V −0.0172, Cu −0.0008, P +0.0021. That splits what two elements cause together equally between them, and would add up to the first part if second order were exact.", "Orbital moments are means over a site's atoms, projected on orthogonalised (Löwdin) atomic orbitals, in second variation, and positive where parallel to the atom's spin.", "The dipolar part is summed over the spin density of the run without spin–orbit coupling. It leaves out each atom's field on itself, taking an atom to be all the points that lie nearest to it. With touching spheres as the atoms, it would be −0.0085 meV per magnetic atom, in place of −0.0089.", "In its projected form, r²SCAN sees the spin density only along the direction that is being tested, so a tilt of the spins away from that direction has no exchange field.", "The finest k-mesh has 1,152 points. The directions' energies are summed on it by tetrahedra, which have no smearing but converge more slowly with the k-mesh. The density, the spin and orbital moments and the elements' shares have a Gaussian smearing of 0.1 eV. The PAW data and the cutoff, of 495 eV, are the defaults of the DFT code.", "The remaining notes are on the crystal's structure and ground state.", "Only some starts reach its moments, and DFT often gives such a metal moments that the real one lacks, so this one's may not be real."]}, "run_times": {"this_property": ["r²SCAN single point (22 atoms, 144 k-points, spin-polarised): 33 s on 8 vCPUs (Intel Xeon).", "NumPy and SciPy, dipolar sum over the spin density: 14 s on 8 vCPUs (Intel Xeon).", "r²SCAN single point with force-theorem magnetic anisotropy, continued from the converged state (22 atoms, 144 k-points, 1,152-point k-mesh for the non-self-consistent bands, spin-polarised): 4.5 min on 8 vCPUs (Intel Xeon).", "Together these used 43 vCPU-minutes."]}}